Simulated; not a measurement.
{"formula": "V2O3(SO4)2", "space_group": "P2_1/c", "property": "refractive index and optical absorption", "method": {"name": "r²SCAN by independent particles, moved to HSE06's gap, without excitons, local fields, phonons or spin–orbit coupling", "program": "dft", "known_error": "In our tests on 54 crystals with direct gaps over 1.2 eV, it missed the refractive index measured below the gap by 3% on average, while Abbe numbers were about a quarter too high, and absorption near the edge was often only half the measured."}, "notes": ["The onsets share the error of HSE06's gap. In our tests on 25 oxides of early transition metals to which it gave 2 to 4 eV, HSE06 missed the measured gap, mostly an edge of absorption, by 0.4 eV on average, and was usually too wide.", "The remaining notes are on the crystal's structure and ground state.", "In our tests on thirteen oxides of pentavalent V, the gap in r²SCAN was from 13% narrower than the measured one to 30% wider, and more often wider."], "values": {"refractive_index_at_long_wavelengths": 1.88, "electronic_permittivity": 3.53, "refractive_index_at_589_nm": 1.95, "refractive_index_at_589_nm_by_polarisation": {"along a": 1.9, "along b": 1.96, "perpendicular to the ab plane": 1.98}, "birefringence_at_long_wavelengths": 0.067, "birefringence_at_589_nm": 0.084, "abbe_number": 17, "onset_of_direct_absorption_at_1_per_μm_eV": 3.84, "onset_above_band_gap_eV": 0.03, "onset_of_direct_absorption_at_10_per_μm_eV": 3.98, "direct_absorption_at_589_nm_per_μm": 0, "efficiency_of_an_ideal_solar_cell_0.5_μm_thick_by_direct_absorption_percent": 0.2}, "structure": {"cell": {"a": 9.889, "b": 9.01, "c": 9.525, "beta": 105.18}, "sites": [["V", "4e", 0.1689, 0.1292, 0.3582], ["V", "4e", 0.3221, 0.6253, 0.1219], ["S", "4e", 0.0265, 0.7146, 0.927], ["S", "4e", 0.3971, 0.5755, 0.7889], ["O", "4e", 0.0034, 0.5716, 0.8562], ["O", "4e", 0.025, 0.1598, 0.174], ["O", "4e", 0.042, 0.2297, 0.4518], ["O", "4e", 0.1785, 0.7448, 0.9897], ["O", "4e", 0.2507, 0.5153, 0.7484], ["O", "4e", 0.254, 0.6089, 0.2506], ["O", "4e", 0.2586, 0.0374, 0.5207], ["O", "4e", 0.2673, 0.2373, 0.8543], ["O", "4e", 0.409, 0.6773, 0.6701], ["O", "4e", 0.4307, 0.6481, 0.9292], ["O", "4e", 0.4923, 0.0506, 0.2834]], "relaxed_in": "r²SCAN", "starting_structure": "a measured one from the Crystallography Open Database"}, "ground_state": {"method": "r²SCAN", "program": "dft", "energy_above_hull_meV_per_atom": 0, "magnetic_order": "none"}, "notes_on_the_results": {"notes": ["Every transition is moved up by 1.31 eV, which makes the least direct gap 3.82 eV, as in HSE06. That is also its band gap.", "The transition across r²SCAN's least direct gap, at Γ, is forbidden or nearly so: its Kane energy 2|p|²/m is under 0.01 eV. The first transition at that point whose mean Kane energy is 1 eV or more lies 1.05 eV higher.", "Some polarisation reaches 1 per μm at 3.83 eV, and at 3.91 eV all of them do, a spread of 0.08 eV. The first polarisation lies nearly perpendicular to the ab plane and the last along b, 90° apart.", "Up to 11 eV, the mean ε₂, smoothed, has 5 peaks, of which the lowest in energy and the most prominent are 3.3 at 4.9 eV, 2.6 at 6.0 eV, 2.8 at 7.0 eV and 3.0 at 7.9 eV."]}, "run_times": {"this_property": ["HSE06 single point with band energies (60 atoms, 12 k-points, bands at 6 k-points): 76 s on 32 vCPUs (AMD EPYC).", "r²SCAN single point with independent-particle optics, 2 runs (60 atoms, 3×3×3 k-mesh): 35 s (1 k-point for the optics, 133 empty bands) and 15 min (216 empty bands) on 16 vCPUs (AMD EPYC).", "Together these used 4.7 vCPU-hours."]}}